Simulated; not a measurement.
{"formula": "DyPt3B", "space_group": "P4mm", "property": "Seebeck coefficient against doping and temperature", "of": {"carriers": "electrons"}, "method": {"name": "Boltzmann equation at a constant relaxation time, on r²SCAN's bands with spin–orbit coupling", "program": "VASP 6.6.1 and BoltzTraP2 26.3.1", "known_error": "In our tests on six undoped semimetals at 300 K, it had the wrong sign in four, and missed the measured coefficients by 9 to 177 μV/K. In later tests with our DFT code on ScAs and WSi₂, whose bands overlap by over 1 eV, it had the right signs, and missed their small coefficients by up to 7 μV/K. Our only test on a doped crystal whose bands overlap by over 0.1 eV in r²SCAN was Cu₃SbSe₄, which is really a semiconductor, and there it missed measured coefficients by up to 340 μV/K."}, "notes": ["The bands are VASP's, with its own PAW files, since our DFT code can't give spin–orbit coupling with the PAW files that we made to hold 4f in the core. So their gap without the coupling can differ from the ground state's.", "Each mass is that of one parabolic band with as many electrons and the same conductivity or Seebeck coefficient. Those are of the electrons alone, and count the undoped crystal's own among them.", "The values without an axis are for grains of all orientations side by side.", "While one sign of carrier conducts, the coefficient depends on how the relaxation time changes with energy, and not on its length. The second set of values has scattering in proportion to the density of states, which in doped crystals missed measurements by more, nearly always falling short, and sometimes had the wrong sign. Among undoped semimetals it had the measured sign in CoSi, NbP, NbAs, TaAs and ScAs, but on r²SCAN's bands not in Fe₂VAl.", "Doping only moves the Fermi level in the static crystal's bands, which is crude at 10²¹ per cm³. Phonon drag and polarons are left out, and whether the crystal can be so doped or so heated isn't calculated.", "The remaining notes are on the crystal's structure and ground state.", "Dy is calculated as trivalent, with its 4f electrons held in the core, so their moment and levels are left out. Its PAW file is pslibrary's, regenerated with an added f projector that was set by agreement with VASP.", "The ground state's values with spin–orbit coupling are our DFT code's without it, plus the changes that VASP finds in r²SCAN, since our DFT code can't add it with our PAW files that hold 4f electrons in the core."], "caution": "Some of these results are doubtful; see the notes after them.", "structure": {"cell": {"a": 3.952, "c": 5.041}, "sites": [["Dy", "1a", 0, 0, 0], ["Pt", "1b", 0.5, 0.5, 0.1229], ["Pt", "2c", 0.5, 0, 0.5233], ["B", "1b", 0.5, 0.5, 0.716]], "relaxed_in": "r²SCAN", "starting_structure": "a calculated one from the Open Quantum Materials Database"}, "values": {"net_doping_per_cm3": [1e+18, 1e+19, 1e+20, 1e+21], "seebeck_coefficient_microvolt_per_K": {"300 K": [-1, -1, -1, -3], "600 K": [-1, -1, -1, -5], "900 K": [0, 0, -1, -5]}, "seebeck_coefficient_with_scattering_by_density_of_states_microvolt_per_K": {"300 K": [-5, -5, -5, 2], "600 K": [-4, -4, -3, 2], "900 K": [-4, -3, -3, 2]}, "seebeck_coefficient_by_axis_microvolt_per_K": {"a": {"300 K": [2, 2, 1, -2], "600 K": [3, 3, 3, -2], "900 K": [5, 4, 4, -1]}, "c": {"300 K": [-4, -4, -4, -4], "600 K": [-6, -7, -7, -8], "900 K": [-7, -7, -7, -11]}}, "conductivity_over_relaxation_time_1e18_per_ohm_m_s": {"300 K": [340, 340, 340, 350], "600 K": [340, 340, 340, 350], "900 K": [350, 350, 350, 350]}, "conductivity_over_relaxation_time_by_axis_1e18_per_ohm_m_s": {"a": {"300 K": [300, 300, 300, 300], "600 K": [300, 300, 300, 300], "900 K": [310, 310, 310, 310]}, "c": {"300 K": [410, 410, 410, 430], "600 K": [410, 410, 410, 430], "900 K": [420, 420, 420, 440]}}, "undoped_seebeck_coefficient_microvolt_per_K": {"300 K": -1, "600 K": -1, "900 K": 0}, "undoped_seebeck_coefficient_with_scattering_by_density_of_states_microvolt_per_K": {"300 K": -5, "600 K": -4, "900 K": -4}, "undoped_seebeck_coefficient_by_axis_microvolt_per_K": {"a": {"300 K": 2, "600 K": 3, "900 K": 5}, "c": {"300 K": -4, "600 K": -6, "900 K": -7}}, "undoped_conductivity_over_relaxation_time_1e18_per_ohm_m_s": {"300 K": 340, "600 K": 340, "900 K": 350}, "undoped_conductivity_over_relaxation_time_by_axis_1e18_per_ohm_m_s": {"a": {"300 K": 300, "600 K": 300, "900 K": 310}, "c": {"300 K": 410, "600 K": 410, "900 K": 420}}, "undoped_carriers_of_each_sign_per_cm3": {"300 K": 2.5e+21, "600 K": 2.5e+21, "900 K": 2.6e+21}, "fermi_level_above_the_conduction_band_bottom_eV": {"300 K": [0.87, 0.87, 0.88, 0.97], "600 K": [0.87, 0.87, 0.88, 0.97], "900 K": [0.87, 0.87, 0.88, 0.97]}, "conductivity_mass_in_electron_masses": {"300 K": [0.39, 0.39, 0.4, 0.43], "600 K": [0.39, 0.39, 0.4, 0.43], "900 K": [0.4, 0.4, 0.4, 0.44]}, "seebeck_mass_in_electron_masses": {"300 K": [0.59, 0.59, 0.61, 0.72], "600 K": [0.61, 0.61, 0.62, 0.7], "900 K": [0.63, 0.63, 0.63, 0.7]}, "highest_power_factor_over_relaxation_time_1e10_W_per_m_K2_s": {"300 K": 0.31, "600 K": 0.74, "900 K": 0.9}, "doping_at_that_power_factor_per_cm3": {"300 K": 1e+21, "600 K": 1e+21, "900 K": 1e+21}, "seebeck_coefficient_at_that_power_factor_microvolt_per_K": {"300 K": -3, "600 K": -5, "900 K": -5}, "overlap_of_these_bands_eV": 2.1}, "ground_state": {"method": "r²SCAN", "program": "our DFT code", "energy_above_hull_meV_per_atom": 0, "magnetic_order_without_4f_moments": "none"}, "notes_on_the_results": {"notes": ["The undoped crystal's own electrons and holes change the coefficient by 10 μV/K or more up to 10²¹ per cm³ at 300 K, up to 10²¹ at 600 K and up to 10²¹ at 900 K, and the second set's often at heavier doping and lower temperature too. Those values hang on the overlap, and on giving electrons and holes the same relaxation time. r²SCAN can close a real gap. In our DFT code and without spin–orbit coupling, HSE06 gives these bands no gap.", "The bands have an overlap of 2.10 eV, against an overlap of 2.20 eV without spin–orbit coupling. A narrow gap or an overlap can change much with the method, and these results with it. The 4f electrons of Dy are held in the core. That leaves out their moments, which would scatter the carriers, and their levels, which may lie in the gap and trap them.", "Within 0.3 eV of their bottom, the conduction bands have minima at a point near k = (0.48, 0.08, 0.5) (4 valleys, in one spin–orbit branch) and at R (2 valleys, in one spin–orbit branch, 0.08 eV higher). Here k is in the reciprocal axes of the conventional cell. Valleys with a barrier of under 15 meV between them count as one. Where the coupling parts the spins, a valley that is named for a point may lie beside it.", "BoltzTraP2 interpolated the bands from 813 k-points that symmetry leaves distinct, and misses further points in and around the overlap by about 6 meV.", "If the real crystal has a gap, even HSE06 may leave it too narrow or closed, since the structure was relaxed without one, which can move the bonds that set it.", "The undoped values hang on the overlap, and the coefficient above all on the assumption that electrons and holes have the same relaxation time.", "The highest power factor is sought among the dopings of 10¹⁷ to 10²¹ per cm³ that give the coefficient the carriers' own sign, and leave the Fermi level within 0.5 eV of the overlap. At 300, 600 and 900 K it is still rising at one of those limits. At 300, 600 and 900 K its coefficient is under 100 μV/K in size, so the carriers' own conduction of heat would leave a poor thermoelectric."]}, "run_times": {"this_property": ["VASP, r²SCAN single point, 2 runs (5 atoms): 24 s (64 k-points, light settings) and 63 s (588 k-points) on 4 vCPUs (AMD EPYC).", "VASP, r²SCAN single point with band energies (5 atoms, 588 k-points, bands at 157 k-points): 2.5 min on 4 vCPUs (AMD EPYC).", "VASP, r²SCAN+SOC single point with band energies, 4 runs (5 atoms, 640 k-points): from 11 min (bands at 60 k-points) to 18 min (bands at 252 k-points) on 16 vCPUs (AMD EPYC), summing to 63 min.", "BoltzTraP2, band interpolation and Boltzmann transport (5 atoms, 18 bands, 813 irreducible k-points): 69 s on 4 vCPUs (AMD EPYC).", "BoltzTraP2, band interpolation and search for valleys (5 atoms, 18 bands, 813 irreducible k-points): 48 s on 4 vCPUs (AMD EPYC).", "Together these used 17 vCPU-hours."]}}